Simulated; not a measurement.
{"formula": "Y4Zr3O12", "space_group": "P-1", "property": "Seebeck coefficient against doping and temperature", "of": {"carriers": "electrons"}, "method": {"name": "Boltzmann equation at a constant relaxation time, on r²SCAN's bands with spin–orbit coupling", "program": "The DFT code and BoltzTraP2 26.3.1"}, "notes": ["BoltzTraP2 interpolated the bands from 257 k-points that symmetry leaves distinct, and misses further points near the edges by about 2 meV.", "Each mass is that of one parabolic band with as many electrons and the same conductivity or Seebeck coefficient.", "The values without an axis are for grains of all orientations side by side. In so low a symmetry the axes are the conductivity's principal ones, which are found anew at each doping and temperature.", "While one sign of carrier conducts, the coefficient depends on how the relaxation time changes with energy, and not on its length. The second set of values has scattering in proportion to the density of states, which in doped crystals missed measurements by more, nearly always falling short, and sometimes had the wrong sign.", "The highest power factor is sought among the dopings of 10¹⁷ to 10²¹ per cm³ that give the coefficient the carriers' own sign, and leave the Fermi level within 0.5 eV of the gap.", "Doping only moves the Fermi level in the static crystal's bands, which is crude at 10²¹ per cm³. Phonon drag and polarons are left out, and whether the crystal can be so doped or so heated isn't calculated.", "The remaining notes are on the crystal's structure and ground state.", "The gap in r²SCAN is typically 20 to 30% too narrow, by our tests."], "caution": "Some of these results are doubtful; see the notes after them.", "structure": {"cell": {"a": 6.318, "b": 6.37, "c": 6.552, "alpha": 99.88, "beta": 98.48, "gamma": 99.61}, "sites": [["Y", "2i", 0.3027, 0.1345, 0.6097], ["Y", "2i", 0.3871, 0.6996, 0.8659], ["Zr", "1a", 0, 0, 0], ["Zr", "2i", 0.1518, 0.6025, 0.3301], ["O", "2i", 0.0224, 0.6788, 0.8823], ["O", "2i", 0.0787, 0.9126, 0.3046], ["O", "2i", 0.1716, 0.4303, 0.5746], ["O", "2i", 0.3138, 0.0662, 0.9406], ["O", "2i", 0.4114, 0.8115, 0.5657], ["O", "2i", 0.4137, 0.5837, 0.1795]], "relaxed_in": "r²SCAN", "starting_structure": "a calculated one from the Materials Project"}, "values": {"net_doping_per_cm3": [1e+18, 1e+19, 1e+20, 1e+21], "seebeck_coefficient_microvolt_per_K": {"300 K": [-587, -390, -202, -72], "600 K": [-685, -487, -292, -116], "900 K": [-732, -534, -337, -146]}, "seebeck_coefficient_with_scattering_by_density_of_states_microvolt_per_K": {"300 K": [-523, -326, -142, -12], "600 K": [-614, -416, -221, -52], "900 K": [-669, -471, -274, -89]}, "seebeck_coefficient_by_axis_microvolt_per_K": {"best conducting": {"300 K": [-589, -392, -205, -75], "600 K": [-688, -490, -294, -117], "900 K": [-733, -534, -337, -145]}, "second": {"300 K": [-583, -386, -198, -58], "600 K": [-673, -475, -279, -100], "900 K": [-719, -520, -323, -133]}, "third": {"300 K": [-594, -396, -210, -107], "600 K": [-717, -519, -326, -155], "900 K": [-767, -569, -372, -180]}}, "conductivity_over_relaxation_time_1e18_per_ohm_m_s": {"300 K": [0.016, 0.15, 1.5, 11], "600 K": [0.012, 0.12, 1.2, 9.1], "900 K": [0.0089, 0.088, 0.87, 7.1]}, "conductivity_over_relaxation_time_by_axis_1e18_per_ohm_m_s": {"best conducting": {"300 K": [0.022, 0.22, 2.2, 17], "600 K": [0.018, 0.18, 1.7, 14], "900 K": [0.013, 0.13, 1.3, 11]}, "second": {"300 K": [0.02, 0.19, 1.9, 13], "600 K": [0.014, 0.14, 1.4, 9.8], "900 K": [0.0098, 0.098, 0.95, 7.4]}, "third": {"300 K": [0.0046, 0.046, 0.45, 3.9], "600 K": [0.0042, 0.042, 0.41, 3.8], "900 K": [0.0036, 0.036, 0.36, 3.3]}}, "fermi_level_above_the_conduction_band_bottom_eV": {"300 K": [-0.11, -0.05, 0.02, 0.14], "600 K": [-0.29, -0.17, -0.05, 0.11], "900 K": [-0.5, -0.32, -0.14, 0.07]}, "conductivity_mass_in_electron_masses": {"300 K": [1.8, 1.8, 1.9, 2.5], "600 K": [2.4, 2.4, 2.4, 3.1], "900 K": [3.2, 3.2, 3.3, 4.0]}, "seebeck_mass_in_electron_masses": {"300 K": [2.1, 2.1, 2.1, 2.5], "600 K": [2.2, 2.2, 2.2, 2.2], "900 K": [2.1, 2.1, 2.1, 2.0]}, "highest_power_factor_over_relaxation_time_1e10_W_per_m_K2_s": {"300 K": 7.0, "600 K": 14, "900 K": 16}, "doping_at_that_power_factor_per_cm3": {"300 K": 3e+20, "600 K": 5e+20, "900 K": 6e+20}, "seebeck_coefficient_at_that_power_factor_microvolt_per_K": {"300 K": -126, "600 K": -169, "900 K": -186}, "gap_of_these_bands_eV": 4.71}, "ground_state": {"method": "r²SCAN", "program": "dft", "energy_above_hull_meV_per_atom": 0, "magnetic_order": "none"}, "notes_on_the_results": {"notes": ["The bands have a gap of 4.71 eV, against a gap of 4.71 eV without spin–orbit coupling.", "Within 0.3 eV of their bottom, the conduction bands have minima at the zone-boundary point k = (0.5, 0, 0) (one valley) and at the zone-boundary point k = (0.5, −0.5, 0.5) (one valley, 0.12 eV higher). Here k is in the reciprocal axes of the conventional cell. Valleys with a barrier of under 15 meV between them count as one."], "on_the_method": {"known_error": "In our only tests with gaps over 1 eV in r²SCAN, on three oxides and TiCoSb, whose gaps reach 2.2 eV, it fell short of all 14 measured coefficients, typically by a third."}}, "run_times": {"this_property": ["r²SCAN+SOC single point with band energies, 2 runs (19 atoms, 48 k-points): 38 s (bands at 86 k-points) and 79 s (bands at 211 k-points) on 16 vCPUs (AMD EPYC).", "BoltzTraP2, band interpolation and Boltzmann transport (19 atoms, 20 bands, 257 irreducible k-points): 5 s on 4 vCPUs (AMD EPYC).", "BoltzTraP2, band interpolation and search for valleys (19 atoms, 20 bands, 257 irreducible k-points): 2 s on 4 vCPUs (AMD EPYC).", "Together these used 32 vCPU-minutes."]}}